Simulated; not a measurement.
{"formula": "Nd4InSbS9", "space_group": "P4_32_12", "property": "the gap and the moments in a hybrid functional", "method": {"name": "a hybrid functional, starting from the crystal as relaxed in r²SCAN", "program": "dft", "settings": {"hybrid": "PBE0"}, "run_in": "PBE0", "as_run": ["The DFT code calculated the crystal as relaxed in r²SCAN, with no atom moved, in PBE0, which has 25% exact exchange at every range, with the rest of exchange and correlation from PBE."], "in_general": "Bands and any moments are made self-consistent in the hybrid from the ground state's magnetic order, with atoms held and without spin–orbit coupling. The less a crystal screens, the more exact exchange it needs. In our tests against 125 nonmagnetic solids' measured gaps, HSE06 was mostly nearer where PBE0 gave under 5 eV, which averaged 0.5 too wide. PBE0 was nearer above. Beyond 6.5 eV both fell short. The DFT code gives the levels and the moments, and our own scripts find the band edges among them.", "caveats": ["The 4f electrons of Nd are held in the core, so these bands lack their levels, some of which may really lie inside a gap.", "Our PAW files hold the 4f electrons of Nd in the core, as those of a trivalent ion, so its 4f moments and levels are left out unless a method treats that shell by name."]}, "notes": ["The DFT code calculated the crystal as relaxed in r²SCAN, with no atom moved, in PBE0, which has 25% exact exchange at every range, with the rest of exchange and correlation from PBE.", "The 4f electrons of Nd are held in the core, so these bands lack their levels, some of which may really lie inside a gap."], "values": {"band_gap_by_PBE0_in_eV": 3.81}, "structure": {"cell": {"a": 10.209, "c": 28.038}, "sites": [["Nd", "8b", -0.0006, 0.2346, 0.3007], ["Nd", "8b", 0.0099, 0.3482, 0.4476], ["Nd", "8b", 0.057, 0.7262, 0.5934], ["Nd", "8b", 0.0599, 0.2748, 0.5892], ["In", "8b", 0.0118, 0.7951, 0.4537], ["Sb", "8b", 0.0093, 0.1368, 0.8065], ["S", "4a", 0.1949, 0.1949, 0], ["S", "4a", 0.8189, 0.8189, 0], ["S", "8b", -0.0017, 0.4968, 0.7821], ["S", "8b", 0.0048, 0.6013, 0.4016], ["S", "8b", 0.0042, 0.9854, 0.398], ["S", "8b", 0.0133, 0.1729, 0.7119], ["S", "8b", 0.0213, 0.812, 0.7], ["S", "8b", 0.1755, 0.7015, 0.8737], ["S", "8b", 0.1881, 0.2984, 0.3721], ["S", "8b", 0.1974, 0.7987, 0.9928]], "relaxed_in": "r²SCAN", "starting_structure": "a measured one from the Crystallography Open Database"}, "notes_on_the_results": {"notes": ["Band gap (PBE0): 3.81 eV, direct, at Γ. r²SCAN's own gap is 2.59 eV, and direct."]}, "run_times": {"this_calculation": ["PBE0 single point with band energies (120 atoms, 4 k-points, bands at 1 k-point): 36 min on 32 vCPUs (AMD EPYC)."]}}